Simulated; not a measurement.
{"material": "amorphous Al₅₄Si₂₆Hf₂₀ oxynitride with 28% N", "family": "amorphous high-κ oxides", "design": {"base": "Al", "second": "Si", "second_percent": 26, "third": "Hf", "third_percent": 20, "fourth": null, "fourth_percent": 0, "nitrogen": 28}, "nominal_atomic_percent": {"Al": 21.45, "Hf": 7.94, "N": 16.88, "O": 43.4, "Si": 10.33}, "method": "One cell of this glass, which learned potentials quenched from the melt and DFT then relaxed. One cell's values scatter about the glass's. Springs kept the hot anions from pairing. So fast a quench leaves more disorder than a real glass has, and the composition may really crystallise or unmix. VASP then calculated the cells in r²SCAN+rVV10 at one k-point, without spin. A cell counts as relaxed if no force is over 0.15 eV/Å. A learned potential proposes how the ions follow a strain or a field, and directions in which it slides are pinned. That can leave one cell's modulus a fifth too high. The moduli are Voigt's averages, an upper bound. Neighbours are counted within 1.32 times the cation's usual distance to its three nearest anions, and their means are over the cations. The mean bond length averages each kind of bond's median. The formation energy is from the elements' crystals and molecules, whose runs had their own cutoff and k-meshes, with no correction. The electrons' responses are plain r²SCAN's. The spectrum is of independent electrons on a finer mesh, with the empty bands raised by HSE06's shift. Tauc's line is fitted where α is 30,000 to 200,000 per cm, and no gap is given where it ends well below the cells' lowest transitions. The index is at 633 nm, from ε∞ in a finite field, with that spectrum's dispersion.", "check_against_measurements": {"summary": "Against measurements on dense films and bulk glasses of oxides and oxynitrides, this method's mean error, and its root-mean-square error in a change, were: density 1% low and 5% (45 cases); Young's modulus 18% low and 21% (29 cases); index 1% high and 3% (34 cases); dielectric constant κ 3% low and 37% (76 cases); Tauc gap 13% low and 23% (31 cases, and 1 with no value). Over amorphous materials of all sorts, they were 1% high and 2% for 50 bond lengths, and 1% high and 13% for 53 coordination numbers. No formation energy or thermal conductivity was compared.", "properties": {"density": {"bar": "met", "least_change_taken_as_resolved": "12%"}, "Young's modulus": {"bar": "missed, with an error in a change of 21% (23% among films), against a bar of 11% and 64% for predicting no change", "least_change_taken_as_resolved": "26%"}, "refractive index": {"bar": "missed, with an error in a change of 4.1% among films, against a bar of 3.5% and 19% for predicting no change", "least_change_taken_as_resolved": "7%"}, "dielectric constant κ": {"bar": "missed, with an error in a change of 37% (45% among films), against a bar of 15% and 90% for predicting no change", "least_change_taken_as_resolved": "57%"}, "Tauc gap": {"bar": "missed, with an error in a change of 23%, against a bar of 9% and 39% for predicting no change", "least_change_taken_as_resolved": "26%"}, "mean bond length": {"bar": "missed, with an error in a change of 2.7% among films, against a bar of 2% and 22% for predicting no change", "least_change_taken_as_resolved": "4%"}, "mean coordination number": {"bar": "missed, with an error in a change of 13% (15% among films), against a bar of 10% and 69% for predicting no change", "least_change_taken_as_resolved": "17%"}}}, "atoms_in_the_cell": {"Al": 23, "Hf": 8, "N": 17, "O": 45, "Si": 10}, "density_g_per_cm3": 4.609, "youngs_modulus_gpa": 172.545, "mean_coordination": 4.659, "mean_bond_length_angstrom": 1.874, "formation_energy_ev_per_atom": -2.678, "bulk_modulus_gpa": 140.072, "shear_modulus_gpa": 66.635, "failures": [], "structure_from_the_learned_potential": {"cubic_cell_side_angstrom": 10.591, "positions_angstrom": {"Al": [[3.341, 10.045, 8.974], [9.919, 0.067, 4.715], [3.504, 0.198, 4.319], [9.698, 1.293, 2.0], [5.419, 8.039, 7.029], [5.7, 3.63, 0.28], [9.717, 3.367, 4.21], [0.528, 5.511, 3.322], [9.822, 7.019, 8.28], [1.124, 10.192, 0.529], [5.271, 6.783, 1.383], [0.771, 5.299, 10.548], [8.776, 3.838, 1.181], [0.561, 7.757, 5.843], [8.096, 6.58, 10.262], [5.327, 4.745, 3.212], [3.055, 5.143, 1.346], [6.789, 10.525, 5.069], [8.496, 3.879, 9.014], [8.975, 5.548, 5.618], [4.38, 5.174, 6.144], [2.619, 1.735, 0.997], [10.562, 8.717, 3.029]], "Hf": [[8.384, 9.972, 10.165], [2.77, 3.205, 3.928], [0.132, 1.925, 9.95], [3.144, 7.237, 4.47], [8.76, 1.891, 6.677], [2.735, 6.953, 8.885], [3.384, 8.833, 1.513], [3.06, 3.853, 8.657]], "N": [[5.075, 7.073, 5.497], [6.362, 0.387, 3.165], [6.675, 6.215, 3.206], [0.837, 1.26, 1.306], [3.006, 10.458, 0.217], [4.986, 4.935, 1.409], [9.017, 2.838, 2.628], [2.56, 5.185, 10.154], [3.39, 5.611, 7.577], [3.706, 5.019, 4.359], [9.37, 5.328, 3.811], [5.302, 2.938, 3.727], [10.558, 10.369, 9.653], [4.95, 3.501, 9.247], [6.371, 9.59, 9.512], [4.126, 7.656, 10.495], [5.012, 3.414, 6.48]], "O": [[8.93, 8.004, 9.64], [3.128, 0.613, 7.7], [8.491, 10.52, 5.638], [1.114, 5.531, 1.682], [6.546, 7.122, 0.172], [1.929, 2.902, 7.158], [7.682, 6.712, 5.704], [5.383, 8.601, 2.017], [8.586, 5.697, 1.226], [3.448, 6.826, 2.307], [2.777, 3.379, 1.955], [8.916, 1.257, 0.365], [0.943, 3.934, 4.086], [4.879, 0.745, 5.275], [7.775, 9.432, 1.387], [1.085, 6.984, 4.068], [6.156, 7.131, 8.319], [9.773, 10.406, 2.97], [8.936, 3.805, 5.827], [8.696, 5.632, 8.871], [7.487, 3.754, 10.538], [1.898, 8.989, 8.702], [7.342, 3.198, 7.86], [5.41, 2.082, 1.084], [0.24, 9.158, 4.773], [8.117, 0.393, 8.224], [10.133, 3.952, 10.547], [1.218, 8.855, 1.705], [10.203, 6.37, 6.564], [0.663, 0.424, 7.119], [6.876, 8.764, 4.117], [9.7, 2.702, 8.355], [0.624, 6.574, 9.297], [9.182, 7.69, 2.754], [10.34, 8.578, 7.405], [10.126, 1.778, 5.077], [5.662, 1.218, 7.999], [3.673, 1.132, 2.781], [2.284, 7.771, 6.169], [6.29, 9.598, 6.687], [3.308, 9.166, 3.727], [2.1, 2.418, 9.935], [7.01, 1.775, 5.594], [2.349, 1.303, 5.135], [4.261, 8.674, 8.223]], "Si": [[6.559, 10.477, 8.091], [5.753, 2.854, 7.962], [6.569, 7.175, 4.647], [5.515, 2.313, 5.302], [0.54, 9.74, 8.201], [5.601, 8.03, 9.581], [2.035, 1.354, 6.805], [6.671, 9.468, 2.538], [5.364, 1.613, 2.602], [8.425, 6.271, 2.79]]}}, "structure_relaxed_by_dft": {"cubic_cell_side_angstrom": 10.58, "positions_angstrom": {"Al": [[3.336, 10.044, 8.963], [9.91, 0.056, 4.715], [3.493, 0.189, 4.321], [9.698, 1.283, 2.0], [5.404, 8.026, 7.028], [5.694, 3.624, 0.282], [9.713, 3.356, 4.208], [0.527, 5.495, 3.314], [9.803, 7.017, 8.27], [1.131, 10.183, 0.534], [5.261, 6.773, 1.371], [0.77, 5.312, 10.528], [8.772, 3.836, 1.184], [0.563, 7.744, 5.844], [8.092, 6.579, 10.259], [5.302, 4.749, 3.214], [3.047, 5.14, 1.334], [6.781, 10.508, 5.068], [8.488, 3.873, 9.009], [8.972, 5.534, 5.625], [4.392, 5.179, 6.127], [2.628, 1.731, 1.001], [10.55, 8.706, 3.024]], "Hf": [[8.386, 9.974, 10.152], [2.772, 3.182, 3.92], [0.137, 1.94, 9.944], [3.132, 7.219, 4.46], [8.757, 1.881, 6.675], [2.733, 6.959, 8.847], [3.383, 8.814, 1.507], [3.06, 3.859, 8.635]], "N": [[5.076, 7.055, 5.498], [6.356, 0.387, 3.153], [6.662, 6.216, 3.205], [0.847, 1.258, 1.316], [3.005, 10.446, 0.215], [4.98, 4.93, 1.405], [9.029, 2.829, 2.622], [2.555, 5.189, 10.125], [3.405, 5.611, 7.564], [3.71, 5.015, 4.354], [9.357, 5.314, 3.814], [5.294, 2.937, 3.716], [10.549, 10.358, 9.653], [4.945, 3.504, 9.237], [6.36, 9.589, 9.507], [4.133, 7.641, 10.489], [5.012, 3.417, 6.469]], "O": [[8.922, 8.002, 9.631], [3.109, 0.626, 7.688], [8.484, 10.497, 5.643], [1.112, 5.519, 1.676], [6.546, 7.127, 0.182], [1.903, 2.916, 7.141], [7.689, 6.71, 5.698], [5.378, 8.586, 2.019], [8.572, 5.691, 1.229], [3.428, 6.813, 2.305], [2.783, 3.38, 1.953], [8.917, 1.261, 0.363], [0.95, 3.923, 4.08], [4.872, 0.746, 5.259], [7.779, 9.414, 1.38], [1.086, 6.958, 4.078], [6.155, 7.123, 8.316], [9.76, 10.388, 2.97], [8.931, 3.793, 5.827], [8.684, 5.628, 8.865], [7.481, 3.741, 10.533], [1.895, 8.988, 8.685], [7.341, 3.188, 7.852], [5.362, 2.073, 1.071], [0.247, 9.141, 4.768], [8.104, 0.397, 8.216], [10.121, 3.957, 10.525], [1.219, 8.845, 1.711], [10.204, 6.354, 6.564], [0.641, 0.434, 7.116], [6.868, 8.759, 4.116], [9.692, 2.696, 8.348], [0.627, 6.574, 9.268], [9.17, 7.682, 2.756], [10.321, 8.572, 7.394], [10.121, 1.769, 5.068], [5.65, 1.222, 7.98], [3.656, 1.143, 2.793], [2.286, 7.75, 6.178], [6.267, 9.591, 6.68], [3.319, 9.151, 3.726], [2.106, 2.423, 9.936], [7.008, 1.77, 5.582], [2.337, 1.298, 5.129], [4.247, 8.663, 8.216]], "Si": [[6.543, 10.47, 8.085], [5.748, 2.859, 7.953], [6.565, 7.169, 4.648], [5.512, 2.312, 5.293], [0.529, 9.732, 8.199], [5.603, 8.026, 9.585], [2.012, 1.364, 6.792], [6.669, 9.457, 2.531], [5.35, 1.608, 2.596], [8.411, 6.264, 2.797]]}}, "run_times": ["melt and quench on the learned potential PET-MAD-S 1.6 (with VASP's single points, to correct its pressure), 6 runs (98 to 103 atoms): 7,643 to 10,694 s each on 4 vCPUs (AMD EPYC).", "r²SCAN+rVV10 relaxation in VASP, 6 runs (98 to 103 atoms): 218 to 597 s each on 16 vCPUs (AMD EPYC, Intel Xeon).", "r²SCAN response to a field in VASP, 4 runs (98 to 103 atoms): 652 to 1,849 s each on 16 vCPUs (AMD EPYC, Intel Xeon).", "r²SCAN+rVV10 force constants in VASP, 4 runs (98 to 103 atoms): 373 to 553 s each on 16 vCPUs (AMD EPYC, Intel Xeon).", "r²SCAN+rVV10 elastic constants in VASP, 6 runs (98 to 103 atoms): 556 to 923 s each on 16 vCPUs (AMD EPYC, Intel Xeon).", "HSE06 levels in VASP, 4 runs (98 to 103 atoms): 104 to 179 s each on 16 vCPUs (AMD EPYC, Intel Xeon).", "r²SCAN optical spectrum in VASP, 4 runs (98 to 103 atoms): 537 to 687 s each on 16 vCPUs (AMD EPYC)."]}